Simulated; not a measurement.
{"formula": "BiSe2", "space_group": "C2/m", "property": "band gap under pressure", "method": {"name": "r²SCAN+rVV10, from cells of slightly less and more volume with the shape and atoms relaxed, at 0 K", "program": "dft", "known_error": "In our tests of r²SCAN on nine mostly stiff crystals without moments, the gap's dE/d ln V was on average 1.0 eV from the measured one and its dE/dP 7 meV per GPa, though a soft crystal's error per GPa can be many times that."}, "notes": ["Its molecules, chains or layers are only weakly bound to one another, so the modulus, and any slope per GPa, is rough.", "The slopes leave out spin–orbit coupling, which can change them.", "The remaining notes are on the crystal's structure and ground state.", "Without spin–orbit coupling, the gap in r²SCAN+rVV10 of a compound of Pb, Bi or Po can be far wider than the real one, as it is in PbTe and Bi₂Te₃.", "With spin–orbit coupling a gap in r²SCAN+rVV10 is usually too narrow, so it needn't be nearer the real one than the gap without."], "caution": "The crystal's structure or ground state is in some doubt; see the notes after the results.", "values": {"gap_slope_with_pressure_meV_per_GPa": -69.1, "gap_slope_with_log_volume_eV": 1.32, "least_direct_gap_slope_with_log_volume_eV": 3.79, "hydrostatic_bulk_modulus_GPa": 19.1}, "structure": {"cell": {"a": 15.472, "b": 4.196, "c": 5.863, "beta": 107.83}, "sites": [["Bi", "4i", 0.1324, 0, 0.4329], ["Se", "4i", 0.292, 0, 0.7922], ["Se", "4i", 0.4396, 0, 0.3109]], "relaxed_in": "r²SCAN+rVV10", "starting_structure": "a calculated one from the Alexandria database"}, "ground_state": {"method": "r²SCAN+rVV10", "program": "dft", "energy_above_hull_meV_per_atom": 62, "band_gap_eV": 1.02, "band_gap_with_spin_orbit_eV": 0.65, "magnetic_order": "none"}, "notes_on_the_results": {"notes": ["With 2% less and more volume (steps of 0.02 in ln V), and the shape and atoms relaxed, the pressure changes by +0.41 and −0.35 GPa, which is a bulk modulus of 19.1 GPa. Each 1% of volume changes a by 0.22%, b by 0.16% and c by 0.68%, and the angles too.", "The r²SCAN+rVV10 gap changes by −26 meV when squeezed and by +27 meV when stretched, so dE/d ln V is 1.32 eV and dE/dP is −69.1 meV per GPa.", "The least direct gap changes by −76 meV when squeezed and by +76 meV when stretched, so its dE/d ln V is 3.79 eV and its dE/dP is −198.1 meV per GPa.", "The remaining notes are on the crystal's structure and ground state.", "The crystal's relaxation began in space group P-1 with 6 atoms in the primitive cell, and ended within 0.03 Å of the higher symmetry of space group C2/m.", "Another structure of this formula, one from the Materials Project in space group C2/m too but with its atoms arranged differently, lies 47 meV per atom below the crystal."]}, "run_times": {"this_property": ["r²SCAN+rVV10 relaxation in a fixed cell, 9 runs (6 atoms, 240 k-points): from 7 s (1 step) to 27 s (7 steps) on 16 vCPUs (AMD EPYC), summing to 2.8 min.", "r²SCAN+rVV10 single point with band energies, 3 runs (6 atoms, 60 k-points): from 12 s to 13 s (both of those: bands at 95 k-points) on 4 vCPUs (AMD EPYC), summing to 38 s.", "Together these used 47 vCPU-minutes."]}}